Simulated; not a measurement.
{"formula": "FrPb2Cl5", "space_group": "I4/mcm", "property": "spin–orbit splittings at the band edges", "method": {"name": "r²SCAN with spin–orbit coupling", "program": "dft", "known_error": "In our tests on 11 semiconductors with no atom heavier than tellurium, r²SCAN's split-off energies were typically 5% under the measured ones (in Carrier and Wei, arXiv:cond-mat/0403409), while its gaps are usually too narrow, and its spin splittings have had only one test against measurement (Sakano et al., arXiv:1205.3005)."}, "notes": ["The bands, and so the gap, were made self-consistent with spin–orbit coupling, with no atom moved.", "The crystal has an inversion, which with time reversal keeps every level twofold, so no band's spins are split.", "Coordinates of k are in the reciprocal axes of the conventional cell.", "The remaining notes are on the crystal's structure and ground state.", "Nearly all the compounds of Fr from which the hull is built are copies of like elements' compounds, so a missing competing phase is likelier than usual.", "Without spin–orbit coupling, the gap in r²SCAN+rVV10 of a halide of Tl or Pb is typically about 10% too narrow.", "With spin–orbit coupling a gap in r²SCAN+rVV10 is usually too narrow, so it needn't be nearer the real one than the gap without."], "structure": {"cell": {"a": 8.1, "c": 14.893}, "sites": [["Fr", "4a", 0, 0, 0.25], ["Pb", "8h", 0.166, 0.666, 0], ["Cl", "4c", 0, 0, 0], ["Cl", "16l", 0.153, 0.653, 0.3761]], "relaxed_in": "r²SCAN+rVV10", "starting_structure": "a guess, made by putting other elements into another crystal's structure, with its cell estimated from like compounds, by learned potentials and a fit to DFT's volumes"}, "values": {"r²SCAN_gap_without_the_coupling_eV": 4.26, "r²SCAN_gap_with_the_coupling_eV": 3.5, "valence_top_at": "near k = (0.54, 0, 0)", "conduction_bottom_at": "zone-boundary point k = (0, 0, 1)", "valence_spin_splitting_meV": 0, "valence_spin_splitting_coefficient_α_eV_Å": 0, "conduction_spin_splitting_meV": 0, "conduction_spin_splitting_coefficient_α_eV_Å": 0}, "ground_state": {"method": "r²SCAN+rVV10", "program": "dft", "energy_above_hull_meV_per_atom": 0, "magnetic_order": "none"}, "notes_on_the_results": {"notes": ["Without the coupling, the conduction edge at the zone-boundary point k = (0, 0, 1) has three levels within 238 meV. With it, the second pair of levels there lies 199 meV higher than the first, and the third 366 meV higher. The closest fit to one threefold level has a split-off energy of 233 meV. That doesn't count as a value, since without the coupling another level lies only 277 meV beyond them, and may be among those pairs.", "Without the coupling, the valence edge isn't a threefold level that lies clear of the other bands, so it gets no split-off energy."]}, "run_times": {"this_property": ["r²SCAN single point, 2 runs (16 atoms): 12 s (16 k-points) and 17 s (75 k-points) on 4 vCPUs (Intel Xeon).", "r²SCAN single point with band energies, 2 runs (16 atoms, 16 k-points): 10 s (bands at 38 k-points) and 12 s (bands at 47 k-points) on 16 vCPUs (Intel Xeon).", "r²SCAN single point with band energies (16 atoms, 16 k-points, bands at 25 k-points): 28 s on 4 vCPUs (Intel Xeon).", "r²SCAN+SOC single point with band energies (16 atoms, 16 k-points, with a search for the band edges over many further k-points): 6.1 min on 16 vCPUs (Intel Xeon).", "Together these used 1.8 vCPU-hours."]}}